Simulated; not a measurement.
{"formula": "CoFeAlO4", "space_group": "P4_122", "property": "lattice thermal conductivity", "of": {"temperature_K": 300}, "method": {"name": "the phonons' Boltzmann equation with three-phonon, four-phonon and isotope scattering but none by spins, and wave-like tunnelling between branches, on forces from r²SCAN+U", "program": "The DFT code, phono3py 4.13 and FourPhonon 1.3, with our own scripts for the force constants", "known_error": "In our test of r²SCAN near 300 K on 44 crystals that are bonded in three dimensions, it lay typically 13% above single crystals' measured values and 50% above polycrystals', and one in ten was off by a factor of 2. None of those was a metal or a magnet, or held hydrogen."}, "notes": ["The conductivity is a mean over directions, for the perfect lattice as it is at 0 K, whether or not that survives to this temperature.", "The force constants were fitted to the forces in 50 randomly displaced supercells, with Born charges found by perturbation theory with PBEsol+U, on the crystal as relaxed in that, with a U of 3.32 eV on Co and 3.5 eV on Fe.", "The forces are those of the ferrimagnetic state that was calculated, at 0 K. Heat that the spins carry is left out, and so is their scattering of phonons. That scattering would lower the lattice's part, above all where the spins are disordered. In our test at 300 K, MnF₂, MnO and MnTe, and NiO and Fe₂O₃ with a U, came out at 0.7 to 1.4 times their measured conductivities, but Cr₂O₃ at 3.4 times.", "The strongest bonds set the cubic forces' share, which says little of a loosely held atom.", "The carriers' medians are weighted by the heat that each mode carries, and that of the free path needn't be the product of the other two. These medians follow whichever modes still carry the heat, so more scattering can raise them.", "Branches are counted from the lowest at each wavevector.", "The phonons' mesh has 245 wavevectors, and a listed mode's share of the heat is that of all its equivalent wavevectors together. The modes nearest Γ also stand for the longer waves that the mesh misses, so their shares, and those of the lowest frequencies, depend on the mesh.", "Tunnelling between branches is in the conductivity, and is left out of the shares of the heat and of the medians.", "The crystal is taken as perfectly ordered, and any mixing of its elements on one kind of site, as in a solid solution, would usually lower the conductivity, and greatly if their masses differ widely.", "An element's sites are numbered in the order in which the structure lists them.", "The heat capacity and the diffusivity too are the vibrations' alone.", "Wavevectors q are in the reciprocal axes of the conventional cell.", "The remaining notes are on the crystal's structure and ground state.", "In our tests on oxides, the gap in r²SCAN with a U missed measured ones by 0.5 eV on average, and was about as often too wide as too narrow.", "r²SCAN+U can choose the wrong magnetic order, or give one to a crystal that really has none."], "values": {"conductivity_W_per_m_K": 19, "conductivity_by_axis_W_per_m_K": {"a": 18, "b": 18, "c": 20}, "isotopically_pure_conductivity_W_per_m_K": 19, "conductivity_in_100_nm_grains_W_per_m_K": 8.1, "conductivity_by_axis_within_one_100_nm_grain_W_per_m_K": {"a": 7.8, "b": 7.8, "c": 8.7}, "frequency_below_which_heat_is_carried_in_100_nm_grains_cm-1": {"50%": 97, "90%": 225}, "percent_of_heat_by_the_lowest_three_branches_in_100_nm_grains": 73, "lattice_thermal_diffusivity_mm2_per_s": 6.4, "isochoric_heat_capacity_MJ_per_m3_K": 2.98, "heat_carriers": {"median_free_path_nm": 170, "median_speed_km_per_s": 4.3, "median_lifetime_ps": 27, "percent_of_heat_capacity_that_carries_half_the_heat": 0.42}, "frequency_below_which_heat_is_carried_cm-1": {"50%": 75, "90%": 130}, "percent_of_heat_by_frequency_cm-1": {"0 to 40": 16, "40 to 60": 14, "60 to 80": 26, "80 to 100": 19, "100 to 120": 12, "120 to 140": 6, "140 to 160": 1, "160 to 180": 1, "180 to 200": 0, "over 200": 5}, "percent_of_heat_by_branch": {"1": 25, "2": 35, "3": 27, "4": 4, "5": 2, "6": 0, "7 to 84": 7}, "modes_that_carry_the_most_heat": [{"branch": 2, "at": "q = (1/7, 0, 0)", "equivalent_wavevectors": 4, "frequency_cm-1": 40, "speed_km_per_s": 4.8, "lifetime_ps": 130, "percent_of_heat": 7.4}, {"branch": 3, "at": "q = (1/7, 0, 0)", "equivalent_wavevectors": 4, "frequency_cm-1": 67, "speed_km_per_s": 7.9, "lifetime_ps": 49, "percent_of_heat": 7.2}, {"branch": 3, "at": "q = (1/7, 0, 1/5)", "equivalent_wavevectors": 8, "frequency_cm-1": 95, "speed_km_per_s": 7.9, "lifetime_ps": 27, "percent_of_heat": 6.7}, {"branch": 2, "at": "q = (1/7, 0, 1/5)", "equivalent_wavevectors": 8, "frequency_cm-1": 47, "speed_km_per_s": 4.1, "lifetime_ps": 56, "percent_of_heat": 3.9}, {"branch": 2, "at": "q = (1/7, 1/7, 1/5)", "equivalent_wavevectors": 8, "frequency_cm-1": 67, "speed_km_per_s": 4.6, "lifetime_ps": 46, "percent_of_heat": 3.5}, {"branch": 1, "at": "q = (0, 0, 1/5)", "equivalent_wavevectors": 2, "frequency_cm-1": 39, "speed_km_per_s": 4.7, "lifetime_ps": 120, "percent_of_heat": 3.3}, {"branch": 2, "at": "q = (0, 0, 1/5)", "equivalent_wavevectors": 2, "frequency_cm-1": 39, "speed_km_per_s": 4.7, "lifetime_ps": 120, "percent_of_heat": 3.2}, {"branch": 3, "at": "q = (1/7, 1/7, 1/5)", "equivalent_wavevectors": 8, "frequency_cm-1": 111, "speed_km_per_s": 6.9, "lifetime_ps": 18, "percent_of_heat": 3.0}], "heat_capacity_weighted_anharmonic_linewidth_percent_of_frequency": 1.3, "cubic_forces_at_classical_thermal_displacements_percent_of_harmonic": 14, "four_phonon_percent_of_heat_carrying_phonons_scattering": 3, "tunnelling_percent_of_conductivity": 3}, "structure": {"cell": {"a": 5.865, "c": 8.25}, "sites": [["Co", "4c", 0.2509, 0.2509, 0.375], ["Fe", "4a", 0, 0.2573, 0], ["Al", "4b", 0.5, 0.2576, 0], ["O", "8d", 0.032, 0.2622, 0.7546], ["O", "8d", 0.2622, 0.4801, 0.9812]], "relaxed_in": "r²SCAN+U (U = 2.3 eV on Co and 2.5 eV on Fe)", "starting_structure": "a calculated one from the Open Quantum Materials Database"}, "ground_state": {"method": "r²SCAN+U", "program": "dft", "energy_above_hull_meV_per_atom": 11, "magnetic_order": "ferrimagnetic"}, "notes_on_the_results": {"notes": ["The conductivity would be 3% higher without four-phonon scattering, and unchanged in the relaxation-time approximation.", "Our own correction for the longest sound waves, which phono3py's mesh samples poorly, gives 20% of the conductivity.", "The grains' walls are taken to scatter every phonon. The conductivity in grains includes 0.60 W/(m K) of tunnelling, which was calculated again with the walls' scattering added to the modes' widths. The values by axis within one grain include tunnelling.", "Tunnelling isn't calculated again for the mean values without four-phonon scattering and with one isotope of each element, but is held at 0.60 W/(m K).", "By the fitted force constants, the lowest optical mode at Γ is 135 cm⁻¹, moving the atoms mostly perpendicular to c, with 51% of its kinetic energy on Fe, 38% on Co and 11% on O; and the lowest mode of the waves that double the cell, at Z, is 92 cm⁻¹, moving the atoms mostly perpendicular to c, with 33% of its kinetic energy on Co, 29% on Fe, 27% on O (14% on O1 and 13% on O2) and 11% on Al. A mode can be low because its atoms are heavy, so these shares needn't show which atom is held most loosely.", "A separate calculation of its harmonic spectrum, by frozen waves, found no imaginary mode at its own wavevectors."]}, "run_times": {"this_property": ["Drawing of randomly displaced supercells: 2 s on 4 vCPUs (Intel Xeon).", "r²SCAN+U single point, 54 runs (spin-polarised): from 34 s (84 atoms, 2×2×2 k-mesh) to 5.0 min (140 atoms, 6 k-points) on 16 vCPUs, summing to 1.7 h.", "PBEsol+U single point, 3 runs (28 atoms, spin-polarised): from 21 s (36 k-points) to 64 s (150 k-points) on 4 vCPUs (AMD EPYC), summing to 1.8 min.", "PBEsol+U search for the lowest filling of the orbitals (28 atoms, 8 k-points, spin-polarised, light settings): 40 s on 4 vCPUs (AMD EPYC).", "PBEsol+U relaxation (28 atoms, 36 k-points, spin-polarised, 5 steps): 19 s on 16 vCPUs (AMD EPYC).", "PBEsol+U single point with band energies, 2 runs (28 atoms, 150 k-points, spin-polarised): 25 s (bands at 14 k-points) and 45 s (bands at 66 k-points) on 16 vCPUs (AMD EPYC).", "PBEsol+U DFPT permittivity and Born charges with their ground state (28 atoms, 64 k-points, further k-points of its own for the field's response, spin-polarised): 43 s on 16 vCPUs (AMD EPYC).", "phono3py and FourPhonon, phonon Boltzmann transport with three-phonon scattering and randomly sampled four-phonon processes, after a fit of force constants to given forces (28 atoms, 245 three-phonon q-points): 4.3 min on 16 vCPUs (AMD EPYC).", "Together these used 29 vCPU-hours."]}}